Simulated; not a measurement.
{"formula": "Sn2S3", "space_group": "Pnma", "property": "relaxed structure and ground state", "method": {"name": "vdW-DF2", "program": "VASP 6.6.1", "in_general": "The crystal is relaxed with density functional theory in VASP, a plane-wave PAW code, using vdW-DF2, a nonlocal van der Waals functional, with spin. DFT starts from a learned potential's guess (PET-MAD or PET-OMat) where that lies near the starting structure, and from the starting structure too where the guess goes far. A few collinear magnetic orders are tried wherever a moment survives, and the relaxation keeps the starting symmetry unless such an order lowers it. All this is at 0 K, for perfectly ordered crystals, without zero-point energy, spin–orbit coupling or a Hubbard U. VASP gives the energies, forces and stresses, and our own optimiser moves the atoms and the cell, with the stress corrected for the finite cutoff."}, "structure": {"cell": {"a": 9.474, "b": 3.943, "c": 14.611}, "sites": [["Sn", "4c", 0.0277, 0.25, 0.1688], ["Sn", "4c", 0.1635, 0.25, 0.5494], ["S", "4c", 0.016, 0.25, 0.3946], ["S", "4c", 0.1665, 0.25, 0.9952], ["S", "4c", 0.283, 0.25, 0.7099]], "relaxed_in": "vdW-DF2", "starting_structure": "a measured one from the Crystallography Open Database", "before_relaxation": {"space_group": "Pnma", "cell": {"a": 8.878, "b": 3.751, "c": 14.02}, "sites": [["Sn", "4c", 0.0149, 0.25, 0.1694], ["Sn", "4c", 0.1649, 0.25, 0.552], ["S", "4c", 0.0195, 0.25, 0.3936], ["S", "4c", 0.1612, 0.25, 0.9952], ["S", "4c", 0.2863, 0.25, 0.7125]]}}, "values": {"volume_Å3_per_atom": 27.29, "density_g_per_cm3": 4.06, "formation_energy_eV_per_atom": -0.456, "band_gap_eV": 0.68, "least_direct_gap_eV": 0.72, "magnetic_order": "none"}, "measured": ["Measured at an unlisted temperature: a = 8.878 Å, b = 3.751 Å and c = 14.020 Å (Kniep et al., Acta Crystallographica B, 1982; COD 9011236). The relaxed volume is 16.9% larger. In the measured cell, the relaxed fractional coordinates put every atom within 0.12 Å of its measured place."], "notes_on_the_results": {"notes": ["Relaxed Sn₂S₃: space group Pnma, 20 atoms in the primitive cell, 27.29 Å³ per atom, 4.06 g/cm³", "Neighbours: Sn1 has 4 S (2 at 2.73, 1 at 2.86 and 1 at 3.30 Å) [SnS₄, all to one side, with angles of 79, 84, 92 and 155°; 2 more S at 3.61 Å]. Sn2 has 6 S at 2.60 to 2.73 Å [SnS₆ octahedron, angles 86 to 95°]. S1 has 4 Sn (1 at 2.66, 2 at 2.73 and 1 at 3.30 Å). S2 has 3 Sn (2 at 2.67 and 1 at 2.86 Å). S3 has 3 Sn (1 at 2.60 and 2 at 2.73 Å). The shortest Sn–Sn distance is 3.94 Å.", "The strongest bonds, judged by their lengths, form chains, and the shortest contact between those is Sn–S at 3.30 Å.", "Formation energy: −0.456 eV per atom, from grey Sn (space group Fd-3m) and orthorhombic S₈ (space group Fddd).", "Magnetism: no moments survive from a start with parallel spins.", "Band gap (vdW-DF2): 0.68 eV, indirect, from a point near k = (0.15, 0.01, 0.01) to the zone-boundary point k = (0, 0, 0.5). At their nearest, the two edges' k-points lie 0.23 Å⁻¹ apart. The least direct gap is 0.72 eV, at a point near k = (0, 0, 0.44). Here k is in the reciprocal axes of the conventional cell."]}, "run_times": {"this_calculation": ["VASP, vdW-DF2 single point (20 atoms, 12 k-points, spin-polarised, light settings): 1.8 min on 32 vCPUs (AMD EPYC).", "The learned potential PET-OMat, finite-difference Hessian to precondition DFT's relaxation, 2 runs (20 atoms): 10 s each on 4 vCPUs (Intel Xeon).", "VASP, vdW-DF2 relaxation, 2 runs (20 atoms): 6.4 min (20 k-points, 6 steps) and 7.8 min (42 k-points, 3 steps) on 32 vCPUs (AMD EPYC).", "VASP, vdW-DF2 single point with band energies (20 atoms, 42 k-points, bands at 225 k-points): 20 min on 32 vCPUs (AMD EPYC).", "Together these used 19 vCPU-hours."]}}